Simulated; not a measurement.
{"formula": "Ca5Bi3F", "space_group": "I4/mcm", "property": "point defect", "of": {"defect": "Bi vacancy", "site": ["Bi", "8h", 0.3429, 0.8429, 0]}, "method": {"name": "r²SCAN+rVV10 supercell at one k-point, searched from several starting structures in PBEsol, corrected for its size, and set against HSE06's band edges", "program": "VASP 6.6.1, with our DFT code for the band edges and the permittivity, and pydefect 0.10.1 for the correction", "known_error": "Seven anion vacancies' levels were 0.6 eV from measured ones on average; formation energies were 0.5 eV off for Schottky and Frenkel pairs, nearly all in halides, and a like calculation of neutral oxygen vacancies was 0.8 eV off."}, "notes": ["F₂ is taken as no richer than at 1000 K and 1 bar, and all else is at 0 K.", "The remaining notes are on the crystal's structure and ground state.", "Without spin–orbit coupling, the gap in r²SCAN+rVV10 of a compound of Pb, Bi or Po can be far wider than the real one, as it is in PbTe and Bi₂Te₃.", "With spin–orbit coupling a gap in r²SCAN+rVV10 is usually too narrow, so it needn't be nearer the real one than the gap without."], "caution": "Some of these results are doubtful; see the notes after them.", "structure": {"cell": {"a": 8.601, "c": 13.937}, "sites": [["Ca", "4c", 0, 0, 0], ["Ca", "16l", 0.1466, 0.6466, 0.1421], ["Bi", "4a", 0, 0, 0.25], ["Bi", "8h", 0.3429, 0.8429, 0], ["F", "4b", 0, 0.5, 0.25]], "relaxed_in": "r²SCAN+rVV10", "starting_structure": "a guess, made by putting other elements into another crystal's structure, and relaxing or resizing it with learned potentials"}, "values": {"host_band_gap_eV": 0.42, "stable_charges": [2, 1, 0], "further_charges_may_be_stable": true, "transition_levels": [{"charges": "+2/+1", "above_valence_band_eV": 0.05, "below_conduction_band_eV": 0.38}, {"charges": "+1/0", "above_valence_band_eV": 0.42, "below_conduction_band_eV": 0.01, "kind": "shallow donor"}], "formation_energy_with_fermi_level_at_valence_band_top_eV": {"+3": 1.24, "+2": 0.71, "+1": 0.76, "0": 1.18}, "formation_energy_with_fermi_level_in_mid_gap_eV": 0.97, "growth_for_these_energies": {"favours_the_defect": "most", "chemical_potentials_from_elements_at_0_K_eV": {"Bi": -1.96}, "in_equilibrium_with": ["solid CaF₂ from the Materials Project", "solid Ca₅Bi₃ from the Materials Project"]}, "opposite_growth": {"chemical_potentials_from_elements_at_0_K_eV": {"Bi": -0.33}, "in_equilibrium_with": ["solid Ca₅Bi₄ from our own calculations", "solid Ca₂BiF₂ from Alexandria"], "adds_to_formation_energy_eV": 1.63}, "unpaired_electrons": {"+2": 1, "+1": 0}}, "ground_state": {"method": "r²SCAN+rVV10", "program": "our DFT code", "energy_above_hull_meV_per_atom": 0, "magnetic_order": "none"}, "notes_on_the_results": {"notes": ["Charges from +3 to +1 were calculated, in a supercell of 72 atoms whose images lie 12.2 Å apart. There, at one mean-value k-point, away from Γ, VASP relaxed seven defect structures with PBEsol, and then, with r²SCAN+rVV10, the best at each charge that the defect held. A relaxation stops, often at its first step in the second functional, once it is predicted to gain under 4 meV more in the first or 8 meV in the second, and that gain is counted. One that runs out of steps may have up to 50 meV left. The size correction (after Kumagai and Oba) uses a static permittivity of 18 to 25 by axis, from our DFT code's perturbation theory with r²SCAN. That functional gives this crystal a direct gap of only 0.48 eV, so the permittivity is a rough one, from a coarse k-mesh that avoids the points of high symmetry. Of two sites it is on the one that is lowest at a charge of +3, by 0.40 eV in PBEsol. Its other charges were started only there, and on another site its levels may differ.", "Aligned by the mean electrostatic potential, HSE06's valence-band top lies 0.10 eV below r²SCAN+rVV10's, and its conduction-band bottom 0.09 eV below r²SCAN+rVV10's, whose gap is 0.41 eV with the supercell's settings. Spin–orbit coupling is left out, and may narrow that gap by up to about 1 eV. Unless it is said below, a deep level stays put while those edges move, so its depth changes by that edge's shift.", "The level (+1/0) is shallow: no supercell had that charge, and a hydrogen-like model with a calculated band mass of 0.18 free-electron masses binds it by under 0.01 eV.", "At a charge of +2, with one unpaired electron and 52% of the atoms' spin on four Ca and three Bi, its 8 nearest Ca (at first 3.10 to 3.28 Å away) move about 0.1 Å outwards. At a charge of +1, its 8 nearest Ca (at first 3.10 to 3.28 Å away) move by under 0.05 Å on average.", "No run was made at a charge of 0, so a deeper state there isn't ruled out. No run was made at a negative charge, since the search stops where PBEsol shows no level of the defect's own for more electrons, so such a state isn't ruled out. That near the valence-band top, and at so high a charge, (+2/+1) may not lie in the gap at all, given the error of the correction for the cell's size.", "At a charge of +3, where it isn't stable, the last carriers may be the band's own, which only so small a cell holds near the defect. The level (+2/+1) lies inside r²SCAN's own valence band, and would leave the gap if it moved with that edge to HSE06's."]}, "run_times": {"this_property": ["Our DFT code, r²SCAN single point, 2 runs (18 atoms): 12 s (16 k-points) and 19 s (75 k-points) on 4 vCPUs (AMD EPYC).", "Our DFT code, r²SCAN single point with band energies (18 atoms, 75 k-points, bands at 49 k-points): 19 s on 16 vCPUs (AMD EPYC).", "Our DFT code, r²SCAN single point with band energies (18 atoms, 75 k-points, bands at 3 k-points): 18 s on 4 vCPUs (AMD EPYC).", "Our DFT code, HSE06 single point with band energies (18 atoms, 32 k-points, bands at 1 k-point): 2.6 min on 16 vCPUs (AMD EPYC).", "Our DFT code, r²SCAN single point with band energies (18 atoms, 75 k-points, bands at 4 k-points): 16 s on 4 vCPUs (AMD EPYC).", "Our DFT code, r²SCAN DFPT permittivity and Born charges with their ground state (18 atoms, 16 k-points): 2.9 min on 16 vCPUs (AMD EPYC).", "Our DFT code, r²SCAN DFPT Γ-point phonons with their ground state (18 atoms, 16 k-points): 18 min on 16 vCPUs (AMD EPYC).", "pydefect, finite-size charge corrections, 10 runs: 2 to 3 s each on 4 vCPUs (AMD EPYC), summing to 24 s.", "Its runs, timed or not, include those on the perfect crystal, and any on an element, but not those behind its hull of competing phases."]}}